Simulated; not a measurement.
{"series": "dissociative adsorption, as the crystal changes (reaction: HCl(g) → Cl* + H*; face: (000-1)-2×2 with metal adatoms; cover of the other sites: none; site: an adatom and the nearest rest atom)", "what_changes": "the crystal", "about": "These values are gathered from the members' own records, and the series may have further members that aren't given here. A pair of members is compared in the methods that have both. The methods disagree on it if two put it in opposite orders, each by more than any stated margin, and it's otherwise too close to tell if one is within that margin. Signs are counted likewise. A percentage is null where the mean size is within the margin. Agreement between methods doesn't show that they're right.", "quantities": [{"quantity": "the largest rise on the whole way from the reactants to the products, any desorption included, in eV", "methods_and_checks": ["Plane-wave PAW DFT on slabs in the DFT code, with no zero-point terms. A learned potential proposed the structures, r²SCAN+rVV10 converged them, and any other method is a single point on those. This sort of step missed our check against measurements. Against 3 measured activation energies of hydrides' and HCl's sticking on Si(001) and Ge(001), with zero-point terms added and the lowest of our mechanisms for each, r²SCAN+rVV10 was off by 0.33 eV on average (98% of their mean size), and too low in each. On the same structures the error was 0.26 eV (77%) in HSE06-D3(BJ), 0.21 eV (62%) in rev-vdW-DF2, 0.19 eV (57%) in RPBE. An apparent activation energy of sticking is only a rough measure of the saddle's energy from the gas. RPBE has no dispersion term, so can put a state that dispersion binds, as it does a large adsorbed molecule, far too high. The methods' agreement is therefore also counted without it."], "members": [{"member": "AlN, at an adatom and the nearest rest atom (bare Al and bare N)", "note": "No saddle was found.", "r²SCAN+rVV10": 0.0}, {"member": "GaN, at an adatom and the nearest rest atom (bare Ga and bare N)", "note": "No saddle was found.", "r²SCAN+rVV10": 0.0}, {"member": "InN, at an adatom and the nearest rest atom (bare In and bare N)", "note": "No saddle was found.", "r²SCAN+rVV10": 0.0}]}, {"quantity": "the reaction energy, in eV", "methods_and_checks": ["Plane-wave PAW DFT on slabs in the DFT code, with no zero-point terms. A learned potential proposed the structures, r²SCAN+rVV10 converged them, and any other method is a single point on those. This sort of step missed our check against measurements. Against 3 measured activation energies of hydrides' and HCl's sticking on Si(001) and Ge(001), with zero-point terms added and the lowest of our mechanisms for each, r²SCAN+rVV10 was off by 0.33 eV on average (98% of their mean size), and too low in each. On the same structures the error was 0.26 eV (77%) in HSE06-D3(BJ), 0.21 eV (62%) in rev-vdW-DF2, 0.19 eV (57%) in RPBE. An apparent activation energy of sticking is only a rough measure of the saddle's energy from the gas. RPBE has no dispersion term, so can put a state that dispersion binds, as it does a large adsorbed molecule, far too high. The methods' agreement is therefore also counted without it."], "members": [{"member": "AlN, at an adatom and the nearest rest atom (bare Al and bare N)", "r²SCAN+rVV10": -4.27, "HSE06-D3(BJ)": -4.39, "rev-vdW-DF2": -3.98, "RPBE": -3.81, "ωB97M-V": -4.34}, {"member": "GaN, at an adatom and the nearest rest atom (bare Ga and bare N)", "r²SCAN+rVV10": -3.92, "HSE06-D3(BJ)": -4.13, "rev-vdW-DF2": -3.6, "RPBE": -3.42}, {"member": "InN, at an adatom and the nearest rest atom (bare In and bare N)", "r²SCAN+rVV10": -3.8, "HSE06-D3(BJ)": -4.06, "rev-vdW-DF2": -3.42, "RPBE": -3.3}], "agreement": {"margin": 0.03, "all methods but RPBE": {"on_each_member's_sign": {"agree": 3, "disagree": 0}, "on_each_pair's_order": {"agree": 3, "disagree": 0}}, "all methods": {"on_each_member's_sign": {"agree": 3, "disagree": 0}, "on_each_pair's_order": {"agree": 3, "disagree": 0}}, "HSE06-D3(BJ) against r²SCAN+rVV10": {"on_each_member's_sign": {"agree": 3, "disagree": 0}, "on_each_pair's_order": {"agree": 3, "disagree": 0}, "mean_difference": -0.197, "mean_absolute_difference_as_percent_of_the_mean_size": 4.9, "mean_absolute_difference_in_changes_between_members_as_percent_of_their_mean_size": 29.8}, "rev-vdW-DF2 against r²SCAN+rVV10": {"on_each_member's_sign": {"agree": 3, "disagree": 0}, "on_each_pair's_order": {"agree": 3, "disagree": 0}, "mean_difference": 0.33, "mean_absolute_difference_as_percent_of_the_mean_size": 8.3, "mean_absolute_difference_in_changes_between_members_as_percent_of_their_mean_size": 19.1}, "RPBE against r²SCAN+rVV10": {"on_each_member's_sign": {"agree": 3, "disagree": 0}, "on_each_pair's_order": {"agree": 3, "disagree": 0}, "mean_difference": 0.487, "mean_absolute_difference_as_percent_of_the_mean_size": 12.2, "mean_absolute_difference_in_changes_between_members_as_percent_of_their_mean_size": 8.5}}}]}